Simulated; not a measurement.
{"formula": "RhPd2Bi", "space_group": "P4/mmm", "property": "band gap", "method": {"name": "HSE06, without phonons or spin–orbit coupling, but for the values that name the coupling", "program": "dft", "known_error": "In our tests HSE06 closed several narrow gaps, of up to 0.3 eV, and an optical one of 0.75 eV. A zero can also be false where the real crystal has a lower symmetry."}, "structure": {"cell": {"a": 4.002, "c": 4.183}, "sites": [["Rh", "1a", 0, 0, 0], ["Pd", "2e", 0, 0.5, 0.5], ["Bi", "1c", 0.5, 0.5, 0]], "relaxed_in": "r²SCAN", "starting_structure": "a calculated one from the Alexandria database"}, "values": {"band_gap_eV": 0.0, "band_gap_with_spin_orbit_eV": 0.0}, "ground_state": {"method": "r²SCAN", "program": "dft", "energy_above_hull_meV_per_atom": 68, "band_gap_eV": 0.0, "band_gap_with_spin_orbit_eV": 0.0, "magnetic_order": "none"}, "notes_on_the_results": {"notes": ["When HSE06 is made self-consistent with spin–orbit coupling, there is still no gap."]}, "run_times": {"this_property": ["HSE06 single point with band energies (4 atoms, 250 k-points, bands at 8 k-points): 24 s on 16 vCPUs (AMD EPYC).", "r²SCAN+SOC single point with band energies (4 atoms, 392 k-points, with a search for the band edges over many further k-points): 8 s on 16 vCPUs (AMD EPYC).", "HSE06+SOC single point with band energies (4 atoms, 250 k-points, bands at 1 k-point): 45 s on 16 vCPUs (AMD EPYC).", "Together these used 21 vCPU-minutes."]}}